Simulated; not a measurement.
{"formula": "BaWO4", "space_group": "I4_1/a", "property": "the thermal expansion, the Grüneisen parameter, and the volume and bulk modulus when warm", "method": {"name": "quasi-harmonic phonons, starting from the crystal as relaxed in r²SCAN", "program": "The DFT code; the learned potential PET-OMAD; the learned potential PET-MAD; the learned potential PET-OMat", "settings": {"functional": "r2SCAN", "axes": false}, "run_in": "r²SCAN", "by_quantity": ["bulk modulus: r²SCAN, Reuss's bound at 300 K", "Grüneisen parameter: r²SCAN, quasi-harmonic to first order, at 300 K", "heat capacity: r²SCAN, quasi-harmonic to first order, at constant pressure, with the electrons' part, if any, at 300 K", "linear thermal expansion: r²SCAN, quasi-harmonic to first order, at 300 K; a mean over directions", "mean linear thermal expansion: r²SCAN, quasi-harmonic to first order; a mean over directions"], "in_general": "Phonons at a few wavevectors are calculated with the crystal pulled and pushed, after relaxing it in the chosen functional. Grüneisen's relation gives the expansion, at the volume of 0 K. Further anharmonicity and magnetic disorder are left out. For 50 simple crystals at 300 K, PBEsol and r²SCAN were typically 5–10% off measurement, and one time in ten a quarter off (Adachi, 2009; Corruccini and Gniewek, 1961; others). The DFT code gives the forces and stresses. Our own scripts take the compliance and the phonons by finite differences, and sum over the modes. Learned potentials, on structures that they relaxed, usually guide the choice of wavevectors and swelling.", "caveats": ["Learned potentials only chose its wavevectors and screened its stability.", "Here the full approximation takes each frequency as a straight line in the strain. In our test on seven cubic crystals, a fifth to a third of its rise over the first-order value came from that simplification.", "This first-order formula was chosen here over the full quasi-harmonic one because it matched measured expansions better, and this crystal may have been among those compared."]}, "caution": "Some of these results are doubtful; see the notes after them.", "structure": {"origin_choice": 2, "cell": {"a": 5.644, "c": 12.687}, "sites": [["Ba", "4a", 0, 0.25, 0.125], ["W", "4b", 0, 0.25, 0.625], ["O", "16f", 0.125, 0.0196, 0.7036]], "relaxed_in": "r²SCAN", "starting_structure": "a calculated one from the Materials Project"}, "values": {"mean_linear_thermal_expansion_at_300_K_by_r²SCAN_in_10⁻⁶/K": 11.6, "mean_linear_thermal_expansion_from_300_to_1000_K_by_r²SCAN_in_10⁻⁶/K": 12.4, "mean_Grüneisen_parameter_at_300_K_by_r²SCAN": 1.13, "thermal_pressure_coefficient_at_300_K_by_r²SCAN_in_MPa/K": 2.15, "Reuss_bulk_modulus_at_300_K_by_r²SCAN_in_GPa": "59.5 (and 63.0 at 0 K without vibrations)", "heat_capacity_at_constant_pressure_at_300_K_by_r²SCAN_in_J/(K·mol_of_atoms)": 19.6, "volume_at_300_K_with_vibrations_by_r²SCAN_in_Å³_per_atom": "17.06 (and 16.84 without them)", "mean_linear_thermal_expansion_at_300_K_in_the_full_quasi-harmonic_approximation_by_r²SCAN_in_10⁻⁶/K": 12.4, "share_of_the_positive_part_of_the_expansion_at_300_K_that_modes_with_a_negative_Grüneisen_parameter_cancel_by_r²SCAN_in_%": 2}, "notes_on_the_results": {"notes": ["Thermal expansion, quasi-harmonic to first order, in the DFT code with r²SCAN. The phonons are frozen waves at 2 special wavevectors, in supercells of up to 24 atoms, with the crystal pulled and pushed by up to 0.8%. The wavevectors were chosen by the learned potentials PET-OMAD and PET-MAD, which give 12.7 and 10.3 × 10⁻⁶/K for the mean coefficient, on structures that the potentials relaxed and DFT didn't. In our tests such a set typically missed a denser one's mean coefficient by 1%, and one time in ten by 4%.", "At 300 K the mean linear coefficient is 11.6 × 10⁻⁶/K. The mean coefficient is 8.4 at 100 K, 10.8 at 200 K, 12.1 at 400 K, 12.3 at 500 K, 12.5 at 700 K, 12.7 at 1000 K and 12.8 at 1300 K, and averages 12.4 from 300 to 1000 K. The modes and the stiffness are kept as at 0 K, so a real crystal's coefficient usually rises further when hot.", "At 300 K the coefficient is the mean Grüneisen parameter, 1.13, times the heat capacity, 1.90 J/(K cm³), over three times the bulk modulus, 61.5 GPa by Reuss's bound, all at the volume that zero-point motion gives at 0 K. The first two multiply to the thermal pressure coefficient, by which the pressure rises at fixed volume: 2.15 MPa/K. The full quasi-harmonic approximation, which lets the crystal soften as it swells, gives 12.4 × 10⁻⁶/K, and in insulators tends to overshoot. Here the full approximation takes each frequency as a straight line in the strain. In our test on seven cubic crystals, a fifth to a third of its rise over the first-order value came from that simplification.", "The lowest third of the modes, at 86 cm⁻¹ on average and with 47% of their kinetic energy on Ba, have a Grüneisen parameter of 1.60, and add 7.0 × 10⁻⁶/K to the mean coefficient. For the middle third (243 cm⁻¹, 91% on O) those are 0.94 and 3.7, and for the highest (690 cm⁻¹, 92% on O) 0.48 and 1.0. In our test, a finer set of wavevectors typically moved such a parameter by under 0.1, but by up to 0.4, and a frequency by up to 6%. Modes with a negative Grüneisen parameter cancel 2% of what the rest adds.", "Zero-point motion changes the static crystal's volume by +0.54%, and warming to 300 K by a further +0.76%, which makes 17.06 Å³ per atom. That takes the bulk modulus from the static crystal's 63.0 GPa to 59.5. The heat capacity at 300 K is 19.3 J/(K·mol of atoms) at constant volume, and 19.6 at constant pressure.", "The calculated modes' frequencies follow, in cm⁻¹ at the volume of 0 K, with each one's Grüneisen parameter under an even pressure in brackets. At the zone-boundary point q = (0, 0, 1), which stands for 50.0% of the zone: 2 × 44 (−0.40), 2 × 61 (2.34), 2 × 77 (1.46), 2 × 86 (1.56), 2 × 114 (2.28), 2 × 121 (1.45), 2 × 152 (2.67), 2 × 167 (0.94), 2 × 168 (0.79), 2 × 304 (0.55), 2 × 323 (0.23), 2 × 341 (0.61), 2 × 354 (0.50), 2 × 377 (0.81), 2 × 796 (0.30), 2 × 813 (0.27), 2 × 866 (0.26), 2 × 936 (0.25). At q = (1/2, 0, 1/2), which stands for 50.0% of the zone: 50 (−0.21), 59 (1.53), 65 (1.78), 70 (1.70), 77 (0.62), 84 (1.95), 96 (2.04), 96 (2.50), 103 (2.68), 103 (2.56), 124 (2.41), 126 (1.63), 152 (2.01), 154 (1.08), 169 (0.65), 176 (0.61), 182 (1.99), 200 (1.43), 277 (−0.01), 308 (0.47), 316 (0.48), 328 (0.55), 329 (0.64), 343 (0.39), 356 (0.64), 360 (0.51), 367 (0.69), 368 (0.64), 801 (0.27), 801 (0.26), 812 (0.28), 812 (0.24), 830 (0.28), 890 (0.28), 936 (0.24), 936 (0.25). Here q is in the reciprocal axes of the conventional cell.", "In DFT the crystal is stable at the wavevectors that were calculated, near the volume that zero-point motion gives it, and hasn't been tested elsewhere. It is stable throughout the zone in the learned potentials PET-OMAD, PET-MAD and PET-OMat, on structures that the potentials relaxed and DFT didn't. Left out are defects, melting and other changes of phase, and any anharmonicity beyond the modes' shift with strain."], "on_the_method": {"caveats": ["The wavevectors were chosen by the learned potentials PET-OMAD and PET-MAD, which give 12.7 and 10.3 × 10⁻⁶/K for the mean coefficient, on structures that the potentials relaxed and DFT didn't. In our tests such a set typically missed a denser one's mean coefficient by 1%, and one time in ten by 4%.", "For the middle third (243 cm⁻¹, 91% on O) those are 0.94 and 3.7, and for the highest (690 cm⁻¹, 92% on O) 0.48 and 1.0. In our test, a finer set of wavevectors typically moved such a parameter by under 0.1, but by up to 0.4, and a frequency by up to 6%."]}}, "run_times": {"this_calculation": ["The learned potential PET-OMAD, relaxation, and quasi-harmonic phonons in supercells (12-atom unit cell): 43 s on 4 vCPUs (AMD EPYC).", "The learned potential PET-MAD, relaxation, and quasi-harmonic phonons in supercells (12-atom unit cell): 50 s on 4 vCPUs (AMD EPYC).", "The learned potential PET-OMat, relaxation, and quasi-harmonic phonons in supercells (12-atom unit cell): 41 s on 4 vCPUs (AMD EPYC).", "r²SCAN single point, 60 runs: from 8 s (12 atoms, 128 k-points) to 1.9 min (24 atoms, 24 k-points) on 4 vCPUs, summing to 59 min.", "Together these used 4.1 vCPU-hours."]}}